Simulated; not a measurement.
{"molecule": "Co(CO)3", "what": "The cross section and rate for the ionisation of tricarbonylcobalt by electrons, with its polarisability, in the gas", "formula": "C3CoO3", "ligands": {"CO": "carbonyl"}, "about": "Each species is calculated as one molecule in vacuum, in its lowest form found. Molecules are chosen to fill series, and some have never been made.", "series": ["The ions of M(CO)3, in the gas", "The ions of Co(CO)ₙ, in the gas"], "method": {"structure": "The lowest form found of the neutral, a doublet, from starts that the learned potential OrbMol-v2 proposed. It was relaxed in ωB97X-D3(BJ), in PySCF.", "cross_section": "The binary-encounter-Bethe (BEB) model of Kim and Rudd (Phys. Rev. A 50, 3954), a formula with no fitted constant, on the binding and kinetic energies of Hartree–Fock orbitals from PySCF 2.15.1. Those are in def2-TZVP. The level with the largest share (80%) of the orbital that ωB97X-D3(BJ)'s ion lacks is moved to ωB97M-V's vertical ionisation energy, as is any that lies above that, and the others keep Hartree–Fock's energies, which are often too deep. The rates depend strongly on those levels, so they're rougher than the peak. It's the total over all the ions that a collision gives, but leaves out excitation followed by autoionisation. Orbitals of like energies are listed together. Atoms beyond Ne have that basis uncontracted, and SBKJC core potentials, after Huo and Kim (Chem. Phys. Lett. 319, 576). Ionisation from those cores is left out.", "on_G₀W₀'s_levels": "The same sum, on ωB97X-D3(BJ)'s orbitals in that basis, with their binding energies from PySCF's G₀W₀ (density-fitted, by analytic continuation), and with no level moved. Each estimates a band of the photoelectron spectrum, without spin–orbit coupling, though beyond about 20 eV a real band often breaks up into satellites. Levels that DFT puts deeper than 40 eV only keep DFT's energies, and are marked so. A level's make-up is Löwdin's, in the free atoms' orbitals. Each spin has levels of its own, which only roughly stand for the ion's multiplets.", "dipole_and_polarisability": "ωB97M-V without its VV10 term, in PySCF, with all electrons in x2c-TZVPPall and diffuse functions. The polarisability is the electronic part alone, from the dipole in small static fields."}, "checks_against_measurements": ["On 1 measured peak cross section of a transition metal's compound, BEB on Hartree–Fock's levels is off by 0.30 Å² (2.0%), but that is too few to judge. BEB on G₀W₀'s levels is off by 9.7%.", "The rates, and the cross sections away from the peak, aren't checked.", "On 23 measured first photoelectron bands of transition metals' compounds (mostly closed shells), G₀W₀ is off by a mean of 0.25 eV (2.6%) and at most 0.7 eV, which passes the limit of 5% that was set beforehand. Their deeper levels aren't checked.", "On 16 measured polarisabilities (of hydrides, halides, three metallocenes and OsO4), ωB97M-V is off by a mean of 0.31 Å³ (3.6%), which passes the limit of 6% that was set beforehand, as do its trends. It had no case like this one, so this counts as unchecked."], "doubts": ["Some of these results are doubtful; see the notes after them."], "vertical_ionisation_energy_eV": {"ωB97M-V": 7.68, "PBE0-D3(BJ)": 7.93, "r²SCAN-D4": 8.31, "B2GP-PLYP-D3(BJ)": 7.62, "CCSD(T)": 7.94}, "Hartree–Fock_orbitals_[binding_eV,kinetic_eV,electrons]": [[7.4, 56.2, 2, "moved to the ionisation energy"], [13.7, 189.5, 2], [14.1, 112.1, 2], [16.1, 132.3, 2], [16.5, 138.9, 1], [16.6, 51.3, 3], [16.9, 51.0, 1], [17.3, 53.3, 3], [17.4, 58.2, 2], [17.6, 132.3, 2], [18.3, 55.5, 3], [19.0, 49.9, 1], [19.5, 115.7, 1], [19.7, 142.7, 2], [21.7, 83.2, 2], [22.0, 69.9, 3], [22.5, 61.1, 1], [40.9, 77.8, 6], [77.2, 113.4, 3], [85.9, 116.1, 3], [121.1, 60.0, 1], [128.4, 60.9, 1], [309.1, 436.1, 6], [561.9, 794.4, 6]], "BEB_cross_section_Å²": {"8 eV": 0.0508, "10 eV": 0.394, "12 eV": 0.71, "15 eV": 1.14, "20 eV": 2.36, "30 eV": 5.42, "50 eV": 8.62, "70 eV": 9.86, "100 eV": 10.3, "200 eV": 9.26, "500 eV": 6.08, "1000 eV": 3.87}, "its_peak": {"eV": 104, "Å²": 10.3}, "BEB_rate_coefficient_for_Maxwellian_electrons_m³_per_s": {"kT = 2 eV": {"value": 3.9e-16, "with_the_methods'_highest_and_lowest_ionisation_energies": [2.6e-16, 4.1e-16]}, "kT = 3 eV": {"value": 2.1e-15, "with_the_methods'_highest_and_lowest_ionisation_energies": [1.6e-15, 2.2e-15]}, "kT = 5 eV": {"value": 1.1e-14, "with_the_methods'_highest_and_lowest_ionisation_energies": [9.3e-15, 1.1e-14]}, "kT = 10 eV": {"value": 5.6e-14, "with_the_methods'_highest_and_lowest_ionisation_energies": [5.2e-14, 5.7e-14]}}, "on_G₀W₀'s_levels": {"G₀W₀_levels_[binding_eV,kinetic_eV,electrons,make-up]": [[7.7, 126.1, 2, "56% Co 3d"], [8.6, 149.7, 2, "62% Co 3d"], [8.6, 184.8, 2, "89% Co 3d"], [9.4, 193.1, 2, "91% Co 3d"], [10.0, 191.9, 1, "86% Co 3d"], [14.9, 63.3, 2, "35% C 2s, 27% C 2p"], [14.9, 70.0, 2, "31% C 2s, 26% C 2p"], [16.0, 55.5, 12, "66% O 2p, 29% C 2p"], [16.3, 52.0, 1, "35% O 2p, 25% C 2p"], [16.3, 60.8, 1, "36% O 2p, 23% C 2p"], [19.0, 71.7, 4, "55% O 2p, 20% O 2s"], [19.2, 63.1, 2, "38% O 2p, 26% C 2s"], [34.9, 79.0, 6, "58% O 2s"], [67.4, 113.8, 3, "99% Co 3p", "DFT's"], [69.4, 114.6, 3, "99% Co 3p", "DFT's"], [106.4, 60.1, 2, "97% Co 3s", "DFT's"], [283.0, 435.4, 6, "99% C 1s", "DFT's"], [525.4, 793.7, 6, "100% O 1s", "DFT's"]], "BEB_cross_section_Å²": {"8 eV": 0.0252, "10 eV": 0.374, "12 eV": 0.873, "15 eV": 1.54, "20 eV": 3.64, "30 eV": 7.49, "50 eV": 11.3, "70 eV": 12.7, "100 eV": 13.2, "200 eV": 11.8, "500 eV": 7.73, "1000 eV": 4.92}, "its_peak": {"eV": 100, "Å²": 13.2}, "BEB_rate_coefficient_for_Maxwellian_electrons_m³_per_s": {"kT = 2 eV": 4.5e-16, "kT = 3 eV": 2.7e-15, "kT = 5 eV": 1.5e-14, "kT = 10 eV": 7.7e-14}, "agreement": "Its first level, at 7.69 eV, is within 1% of ωB97M-V's vertical ionisation energy without its spin–orbit shift. Its peak is 28% above that on Hartree–Fock's levels, and its rate at kT = 3 eV is 28% above theirs."}, "in_ωB97M-V": {"dipole_moment_D": 0.01, "mean_polarisability_Å³": 11.6}, "atoms_in_ωB97X-D3(BJ)_Å": "Co 0.000 0.000 0.000; C 0.837 -1.068 -1.226; O 1.358 -1.733 -1.987; C 0.046 1.818 -0.187; O 0.076 2.949 -0.302; C -0.878 -0.754 1.415; O -1.422 -1.225 2.296", "notes_on_the_results": {"doubts": ["In the reference determinant of CCSD(T), Co(CO)3 is a mixture of spins (⟨S²⟩ is 1.08, against 0.75 for a pure doublet), which makes CCSD(T) and B2GP-PLYP-D3(BJ) less sure."]}, "run_times": ["ωB97X-D3(BJ) relaxations of a neutral species, with its vibrations, and its single points in four functionals and with spin–orbit coupling, and its ions at that structure, its Hartree–Fock orbitals and its dipole in small fields, in PySCF (7 atoms): 992 s on 8 vCPUs (AMD EPYC).", "ωB97X-D3(BJ) single points of a neutral and its cation, with the neutral's Hartree–Fock orbitals and G0W0 levels, in PySCF (7 atoms): 148 s on 4 vCPUs (AMD EPYC)."]}